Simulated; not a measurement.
{"title": "H₂O(g) → OH* + H*, at two neighbouring rebonded atoms at a step's foot (bare Si and bare Si) on Si(001)-2×1 with rebonded SB steps", "sort": "dissociative adsorption", "process": "epitaxy on Si from the vapour, or its doping, pretreatment or contamination", "equation": "H₂O(g) → OH* + H*", "surface": "Si(001)-2×1 with rebonded SB steps: a strip of the top layer, three dimers long, that repeats every eight surface spacings. The steps cross its dimer rows, and the lower terrace's first atoms are bonded to their edges. It is clean. The site is two neighbouring rebonded atoms at a step's foot (Si and Si), which are bare. In the equation, * marks a group on the surface.", "molecules": ["water"], "series": [{"series": "dissociative adsorption, as the face changes (reaction: H₂O(g) → OH* + H*; crystal: Si; cover of the other sites: none)", "what_changes": "the face", "here": "(001)-2×1 with rebonded SB steps, at two neighbouring rebonded atoms at a step's foot (bare Si and bare Si)"}, {"series": "dissociative adsorption, as the reaction changes (crystal: Si; face: (001)-2×1 with rebonded SB steps; cover of the other sites: none; at two neighbouring rebonded atoms at a step's foot (bare Si and bare Si))", "what_changes": "the reaction", "here": "H₂O(g) → OH* + H*"}, {"series": "dissociative adsorption, as the cover of the other sites changes (reaction: H₂O(g) → OH* + H*; crystal: Si; face: (001)-2×1 with rebonded SB steps; at two neighbouring rebonded atoms at a step's foot (bare Si and bare Si))", "what_changes": "the cover of the other sites", "here": "none"}, {"series": "dissociative adsorption, as the site changes (reaction: H₂O(g) → OH* + H*; crystal: Si; face: (001)-2×1 with rebonded SB steps; cover of the other sites: none)", "what_changes": "the site", "here": "at two neighbouring rebonded atoms at a step's foot (bare Si and bare Si)"}], "method": {"slab": "The slab has 7 atomic layers, and was built at the bulk's r²SCAN+rVV10 lattice constants. Its lowest two layers are held, as is the underside's ending of H. The top's reconstruction and cover were chosen, and weren't tested against others. For this record DFT relaxed all but the 128 held atoms of the slab's 268 (Si₂₀₄H₆₄), in a periodic cell of 15.37 by 30.75 Å at 90° (4.73 nm²) that is 25 Å high.", "dft": "Plane-wave PAW DFT in our DFT code, with a cutoff of 540 eV (around which the plane waves fade out), the single k-point (0.25, 0.25), Gaussian smearing of 0.02 eV and a dipole correction. Each gas is one molecule in a box, at the same cutoff. Structures were converged on r²SCAN+rVV10's own forces, to 0.03 eV/Å unless a doubt says otherwise, by our optimiser, in which a learned potential only chooses the next point. Each energy is then a single point with a search for lower electronic states, magnetic ones included. The values in HSE06-D3(BJ), rev-vdW-DF2 and RPBE are such single points on r²SCAN+rVV10's structures, and not those methods' own minima or saddles. RPBE has no dispersion term, so can put a state that dispersion binds, as it does a large adsorbed molecule, far too high. The values on a finer k-mesh are single points on the same structures.", "search": "Paths were searched with the potential PET-MAD (PET-MAD-S 1.6, learned from r²SCAN without spin), with D3(BJ) added. From 2 choices of reacting atoms it relaxed 105 poses with the bonds half made, tried to climb from 11 of them to saddles, and drove the bonds from 10 other starts, and found 18 paths, repeats included. 4 of the lowest paths were then tried in DFT. The record gives one that runs downhill from the gas if there is one, and otherwise the lowest, preferring those without side reactions. Each saddle has a negative curvature in DFT, and was followed down on both sides. A lower path, or another reaction altogether, may exist. Any barrier between the gas and the path's start wasn't searched for in DFT.", "zero_point_terms": "They are harmonic, from the vibrations of 10 atoms at and around the reacting bonds, with all the others held. Each is for r²SCAN+rVV10's own states, and needn't suit a method whose value is between others.", "warnings": "The optimiser's points go through the program's interface for dynamics, which can warn of a trajectory's energy whenever the search jumps to an unrelated structure. A real change of electronic state at a given structure shows against its single point, and is then listed as a doubt."}, "known_errors": ["This sort of step missed our check against measurements. Against 3 measured activation energies of hydrides' and HCl's sticking on Si(001) and Ge(001), with zero-point terms added and the lowest of our mechanisms for each, r²SCAN+rVV10 was off by 0.33 eV on average (98% of their mean size), and too low in each. On the same structures the error was 0.26 eV (77%) in HSE06-D3(BJ), 0.21 eV (62%) in rev-vdW-DF2, 0.19 eV (57%) in RPBE. An apparent activation energy of sticking is only a rough measure of the saddle's energy from the gas.", "In 94 random steps of this kind, a second search with two to four times the tries found a path more than 0.1 eV lower, or one with no barrier, in 6, where barriers averaged 1.0 eV. Six slower ones hadn't ended, and neither search can find a mechanism that wasn't among its routes.", "On our structures, mostly of non-metals, VASP's single points repeated 133 of r²SCAN+rVV10's barriers to 0.008 eV on average (1% of their mean size), and 159 reaction energies to 0.012 eV (1%). A finer k-mesh moved such values by under 0.01 eV on average (under 1%), and by 0.17 eV at most.", "Energies are electronic ones, extrapolated to no smearing, with no zero-point, thermal or entropy terms and no spin–orbit coupling. They hold for this slab and coverage, and the slab's size wasn't varied for this case."], "doubts": ["Some of these results are doubtful; see the notes after them."], "reacting_bonds": {"site_and_mechanism": "OH goes to a surface Si atom and H to the other", "bonds_to_form": ["O269–Si23", "H270–Si24"], "bonds_to_break": ["O269–H270"]}, "outcome": "One saddle was found on the path.", "values": [{"quantity": "barrier", "definition": "The energy of the saddle less that of the path's start.", "eV": {"r²SCAN+rVV10": 0.1, "HSE06-D3(BJ)": 0.19, "rev-vdW-DF2": 0.11, "RPBE": 0.16, "r²SCAN+rVV10 on a finer k-mesh": null}, "agreement": "The slab's 3 methods with dispersion span 0.09 eV.", "zero_point_term_to_add_eV": {"r²SCAN+rVV10": -0.14}}, {"quantity": "saddle's energy from the gas", "definition": "The energy of the saddle less that of the reactants apart. It's negative where the saddle lies below the gas's level.", "eV": {"r²SCAN+rVV10": -0.85, "HSE06-D3(BJ)": -0.74, "rev-vdW-DF2": -0.69, "RPBE": -0.31, "r²SCAN+rVV10 on a finer k-mesh": null}, "agreement": "The slab's 3 methods with dispersion agree on the sign, and span 0.16 eV, or 19% of r²SCAN+rVV10's value. RPBE, without dispersion, has the same sign as r²SCAN+rVV10.", "zero_point_term_to_add_eV": {"r²SCAN+rVV10": -0.03}}, {"quantity": "reverse barrier", "definition": "The energy of the saddle less that of the path's end.", "eV": {"r²SCAN+rVV10": 2.06, "HSE06-D3(BJ)": 1.99, "rev-vdW-DF2": 1.86, "RPBE": 1.92, "r²SCAN+rVV10 on a finer k-mesh": null}, "agreement": "The slab's 3 methods with dispersion span 0.20 eV, or 10% of r²SCAN+rVV10's value.", "zero_point_term_to_add_eV": {"r²SCAN+rVV10": -0.06}}, {"quantity": "adsorption energy", "definition": "The energy of the path's start less that of the reactants apart. It's negative where the gas binds. In that state Si23–O269 formed already, though none of the step's bonds has parted. Only places near the reacting sites were searched.", "eV": {"r²SCAN+rVV10": -0.95, "HSE06-D3(BJ)": -0.93, "rev-vdW-DF2": -0.8, "RPBE": -0.47, "r²SCAN+rVV10 on a finer k-mesh": null}, "agreement": "The slab's 3 methods with dispersion agree on the sign, and span 0.15 eV, or 16% of r²SCAN+rVV10's value. RPBE, without dispersion, has the same sign as r²SCAN+rVV10.", "zero_point_term_to_add_eV": {"r²SCAN+rVV10": 0.1}}, {"quantity": "reaction energy", "definition": "The energy of the path's end less that of the reactants apart. It's negative where the step releases energy. The product is the minimum in which this path ends, and may not be the lowest.", "eV": {"r²SCAN+rVV10": -2.91, "HSE06-D3(BJ)": -2.73, "rev-vdW-DF2": -2.55, "RPBE": -2.23, "r²SCAN+rVV10 on a finer k-mesh": null}, "agreement": "The slab's 3 methods with dispersion agree on the sign, and span 0.36 eV, or 12% of r²SCAN+rVV10's value. RPBE, without dispersion, has the same sign as r²SCAN+rVV10.", "zero_point_term_to_add_eV": {"r²SCAN+rVV10": 0.03}}, {"quantity": "reaction energy to the lowest product found", "definition": "The same equation's energy, to the lowest product of a separate search over sites and conformers, which a learned potential proposed and DFT relaxed. No path to that product was calculated. This case's series take this value. Its route or site, before it relaxed: OH goes to a surface Si atom and H to the other. In it Si23 is bonded to O269, Si55, Si54 and Si27; Si24 is bonded to H270, Si55, Si56 and Si28; O269 is bonded to H271 and Si23; H270 is bonded to Si24.", "eV": {"r²SCAN+rVV10": -2.96, "HSE06-D3(BJ)": -2.81, "rev-vdW-DF2": -2.62, "RPBE": -2.31, "r²SCAN+rVV10 on a finer k-mesh": null}, "agreement": "The slab's 3 methods with dispersion agree on the sign, and span 0.34 eV, or 11% of r²SCAN+rVV10's value. RPBE, without dispersion, has the same sign as r²SCAN+rVV10."}], "rate_constants": {"about": "log₁₀ of rates in s⁻¹ over one saddle at one site, by harmonic transition-state theory. Each takes its method's energies, and r²SCAN+rVV10's quantum vibrations of the atoms that the zero-point terms cover, with those under 50 cm⁻¹ raised to that. The spread is that of the methods with dispersion. It isn't the whole error, since tunnelling, other paths, anharmonic motion and the other atoms' entropy are left out. None is given where a barrier is too low for the theory, or from a molecule that the method binds by under 3kT. They haven't been checked against measurements, and aren't rates of growth or etching.", "tables": [{"of": "From the gas over the saddle. It's for a free site and an ideal gas at 1 Torr, and holds while adsorbed molecules mostly desorb again. None is given where they would mostly fill the site.", "rates": [{"celsius": 1000, "log10_per_second": {"r²SCAN+rVV10": null, "HSE06-D3(BJ)": null, "rev-vdW-DF2": 4.8, "RPBE": 3.3}}]}, {"of": "From the path's start over the saddle. The molecule can desorb instead, so this doesn't rank gases by how readily they react.", "rates": [{"celsius": 400, "log10_per_second": {"r²SCAN+rVV10": null, "HSE06-D3(BJ)": 12.0, "rev-vdW-DF2": null, "RPBE": null}}, {"celsius": 600, "log10_per_second": {"r²SCAN+rVV10": null, "HSE06-D3(BJ)": 12.1, "rev-vdW-DF2": null, "RPBE": null}}, {"celsius": 800, "log10_per_second": {"r²SCAN+rVV10": null, "HSE06-D3(BJ)": 12.2, "rev-vdW-DF2": null, "RPBE": null}}, {"celsius": 1000, "log10_per_second": {"r²SCAN+rVV10": null, "HSE06-D3(BJ)": 12.3, "rev-vdW-DF2": null, "RPBE": null}}]}, {"of": "Backwards from the path's end over the saddle.", "rates": [{"celsius": 400, "log10_per_second": {"r²SCAN+rVV10": -2.3, "HSE06-D3(BJ)": -1.8, "rev-vdW-DF2": -0.8, "RPBE": -1.3}, "spread_in_decades": 1.5}, {"celsius": 600, "log10_per_second": {"r²SCAN+rVV10": 1.1, "HSE06-D3(BJ)": 1.5, "rev-vdW-DF2": 2.3, "RPBE": 1.9}, "spread_in_decades": 1.2}, {"celsius": 800, "log10_per_second": {"r²SCAN+rVV10": 3.3, "HSE06-D3(BJ)": 3.6, "rev-vdW-DF2": 4.2, "RPBE": 4.0}, "spread_in_decades": 0.9}, {"celsius": 1000, "log10_per_second": {"r²SCAN+rVV10": 4.8, "HSE06-D3(BJ)": 5.1, "rev-vdW-DF2": 5.6, "RPBE": 5.4}, "spread_in_decades": 0.8}]}]}, "notes": ["In the potential, 4 of the 18 paths that were found reached the product with no saddle.", "HSE06-D3(BJ)'s values are less sure, since the program warned of the surface before the step, the path's start, the saddle and the path's end (dispersion reference change).", "In HSE06-D3(BJ) the atoms' moments differ much from r²SCAN+rVV10's in the path's end.", "In rev-vdW-DF2 the atoms' moments differ much from r²SCAN+rVV10's in the path's end.", "In RPBE the atoms' moments differ much from r²SCAN+rVV10's in the path's end.", "r²SCAN+rVV10 on a finer k-mesh gave no energy for the path's start, the saddle and the path's end. Its calculation crashed, or ran out of time or memory."], "states": {"about": "All of these are r²SCAN+rVV10's, unless a key names another method. An atom's number is its place in the cell, and a bonded neighbour is any atom within about 1.3 times the sum of the covalent radii, which at a saddle can be a mere contact. Energies count from the surface before the step, with any arriving gas far away. An imaginary wavenumber is from DFT's curvature along a direction that the optimiser's model gave, so its size is a lower limit. Stiff vibrations are the harmonic ones above 1300 cm⁻¹, of the atoms around the reacting bonds alone. Bader's charges are left out where their basins were doubtful, and on a slab with covalent bonds between like atoms, where their signs can mislead. Löwdin's are on another scale, and are too positive by the electrons that their orbitals miss, as their mean shows. Atoms' moments are Hirshfeld's. A slab's gap and edges are those of the whole thin slab at its k-points, surface states and underside included, so they aren't the material's own. Those points omit Γ, so they can overstate even the slab's gap, and serve only to compare states. Where a molecule has no bound empty level, its LUMO is a state of its box. The dipole is the whole cell's, and is positive where its positive end is on top.", "in_order": [{"state": "the surface before the step", "is": "a minimum", "bonded_neighbours_Å": {"Si23": "Si54 2.35, Si55 2.35, Si27 2.47", "Si24": "Si55 2.41, Si56 2.42, Si28 2.52"}, "loewdin_charges_e": {"Si23": 0.2, "Si24": -0.1, "mean of all atoms": 0.04}, "gap_eV": {"r²SCAN+rVV10": 0.39, "HSE06-D3(BJ)": 0.65}, "band_edges_from_the_vacuum_eV": {"r²SCAN+rVV10": {"highest_filled": -5.05, "lowest_empty": -4.66}, "HSE06-D3(BJ)": {"highest_filled": -5.15, "lowest_empty": -4.49}}, "dipole_e_Å": -0.39}, {"state": "the arriving gas", "is": "a molecule of H₂O", "lengths_Å": {"O269–H270": 0.96}, "stiff_vibrations_per_cm": [1642, 3812, 3915], "bonded_neighbours_Å": {"O269": "H270 0.96, H271 0.96", "H270": "O269 0.96"}, "loewdin_charges_e": {"O269": -0.73, "H270": 0.43, "mean of all atoms": 0.04}, "homo_lumo_gap_eV": {"r²SCAN+rVV10": 7.22, "HSE06-D3(BJ)": 7.97}}, {"state": "the path's start", "is": "a minimum", "energy_eV": -0.95, "lengths_Å": {"O269–Si23": 1.93, "H270–Si24": 2.52, "O269–H270": 1.0}, "stiff_vibrations_per_cm": [1588, 3002, 3742], "bonded_neighbours_Å": {"Si23": "O269 1.93, Si55 2.38, Si54 2.39, Si27 2.50", "Si24": "Si55 2.42, Si56 2.44, Si28 2.51", "O269": "H271 0.97, H270 1.00, Si23 1.93", "H270": "O269 1.00"}, "loewdin_charges_e": {"Si23": 0.4, "Si24": -0.25, "O269": -0.57, "H270": 0.4, "mean of all atoms": 0.04}, "gap_eV": {"r²SCAN+rVV10": 0.39, "HSE06-D3(BJ)": 0.67}, "dipole_e_Å": 0.0}, {"state": "the saddle", "is": "a saddle", "energy_eV": -0.85, "lengths_Å": {"O269–Si23": 1.82, "H270–Si24": 1.94, "O269–H270": 1.2}, "angles_deg": {"H270–O269–Si23": 108, "O269–H270–Si24": 151}, "imaginary_wavenumber_per_cm": 1036, "stiff_vibrations_per_cm": [1372, 3748], "bonded_neighbours_Å": {"Si23": "O269 1.82, Si55 2.37, Si54 2.43, Si27 2.50", "Si24": "Si55 2.40, Si56 2.44, Si28 2.49", "O269": "H271 0.97, H270 1.20, Si23 1.82", "H270": "O269 1.20"}, "loewdin_charges_e": {"Si23": 0.46, "Si24": -0.17, "O269": -0.6, "H270": 0.25, "mean of all atoms": 0.04}, "moments_muB": {"cell": 0.0, "Si21": -0.2, "Si22": 0.12}, "gap_eV": {"r²SCAN+rVV10": 0.35, "HSE06-D3(BJ)": 0.66}, "dipole_e_Å": -0.05}, {"state": "the path's end", "is": "a minimum", "energy_eV": -2.91, "lengths_Å": {"O269–Si23": 1.65, "H270–Si24": 1.49, "O269–H270": 3.73}, "stiff_vibrations_per_cm": [2177, 3830], "bonded_neighbours_Å": {"Si23": "O269 1.65, Si55 2.39, Si54 2.40, Si27 2.53", "Si24": "H270 1.49, Si55 2.38, Si56 2.39, Si28 2.47", "O269": "H271 0.96, Si23 1.65", "H270": "Si24 1.49"}, "loewdin_charges_e": {"Si23": 0.65, "Si24": 0.19, "O269": -0.74, "H270": -0.03, "mean of all atoms": 0.04}, "moments_muB": {"cell": 0.0, "Si21": -0.27, "Si22": 0.18, "Si3": -0.15, "Si1": 0.13}, "gap_eV": {"r²SCAN+rVV10": 0.34, "HSE06-D3(BJ)": 0.67}, "dipole_e_Å": -0.23}]}, "structures": {"about": "Positions in Å of the reacting groups and the atoms that hold them, with the vacuum along +z. The slab is periodic in its plane, so two bonded atoms may be printed a cell apart. The minima and saddles are r²SCAN+rVV10's.", "the path's start": "Si23 7.74 10.64 13.48; Si24 11.41 10.43 14.00; Si27 7.74 13.14 13.56; Si28 11.46 12.91 13.60; Si54 5.67 9.82 12.59; Si55 9.70 9.84 12.41; Si56 13.30 9.81 12.60; O269 8.26 10.02 15.23; H270 9.27 9.99 15.24; H271 7.97 10.56 15.98", "the saddle": "Si23 7.82 10.62 13.57; Si24 11.34 10.47 13.91; Si27 7.76 13.12 13.56; Si28 11.45 12.94 13.58; Si54 5.72 9.82 12.63; Si55 9.67 9.85 12.31; Si56 13.31 9.80 12.62; O269 8.58 10.07 15.12; H270 9.77 10.10 14.99; H271 8.33 10.53 15.94", "the path's end": "Si23 7.68 10.54 13.73; Si24 11.50 10.53 13.72; Si27 7.74 13.06 13.59; Si28 11.47 13.00 13.58; Si54 5.72 9.85 12.54; Si55 9.60 9.79 12.50; Si56 13.43 9.81 12.51; O269 7.80 9.92 15.26; H270 11.52 10.05 15.12; H271 7.02 9.98 15.82"}, "notes_on_the_results": {"doubts": ["Each slab's structure was made without spin, and wasn't made again where a single point found a lower state, to keep the steps buckled. ", "The program warned of the lowest product in HSE06-D3(BJ) (dispersion reference change).", "The single point of the path's end has a force of 0.16 eV/Å, where the run that made its structure had 0.02. That run had no spin, and the single point has moments."]}, "run_times": ["relaxations with the learned potential PET-MAD and D3(BJ) (268 atoms): 100 s on 8 vCPUs (AMD EPYC).", "r²SCAN+rVV10 relaxation in our DFT code, with the learned potential PET-MAD choosing the steps, 11 runs (268 to 271 atoms): 230 to 905 s each on 16 vCPUs (AMD EPYC, Intel Xeon).", "a run of our DFT code that needed more memory, 17 runs (268 to 271 atoms): 100 to 814 s each on 16 vCPUs (AMD EPYC, AMD EPYC 9755, Intel Xeon).", "r²SCAN+rVV10 single point in our DFT code, with a search for lower electronic states, 15 runs (268 to 271 atoms): 378 to 6,071 s each on 32 vCPUs (AMD EPYC, AMD EPYC 9755, Intel Xeon, Intel Xeon 6975P-C).", "search for the step's paths with the learned potential PET-MAD and D3(BJ) (271 atoms): 10,794 s on 16 vCPUs (AMD EPYC).", "r²SCAN+rVV10 relaxation of a molecule in our DFT code, with the learned potential PET-MAD choosing the steps (3 atoms): 17 s on 8 vCPUs (AMD EPYC).", "r²SCAN+rVV10 single point of a molecule in our DFT code, with a search for lower electronic states, 2 runs (3 atoms): 13 to 17 s each on 8 vCPUs (AMD EPYC).", "r²SCAN+rVV10 search for saddles and their ends in our DFT code, with the learned potential PET-MAD choosing the steps (271 atoms): 5,281 s on 16 vCPUs (AMD EPYC).", "search for the lowest product with the learned potential PET-MAD and D3(BJ) (271 atoms): 797 s on 16 vCPUs (AMD EPYC).", "rev-vdW-DF2 single point in our DFT code, with a search for lower electronic states, 2 runs (268 to 271 atoms): 363 to 453 s each on 32 vCPUs (AMD EPYC, Intel Xeon).", "RPBE single point in our DFT code, with a search for lower electronic states, 2 runs (268 to 271 atoms): 667 to 1,335 s each on 16 vCPUs (AMD EPYC, AMD EPYC 9755).", "HSE06-D3(BJ) single point in our DFT code, with a search for lower electronic states (271 atoms): 117 s on one H100.", "a run of our DFT code that needed more memory, 3 runs (268 to 271 atoms): 462 to 1,561 s each on 60 vCPUs (AMD EPYC, Intel Xeon).", "a run of our DFT code that needed more memory, 2 runs (271 atoms): 2,607 to 3,822 s each on 32 vCPUs (AMD EPYC).", "rev-vdW-DF2 single point of a molecule in our DFT code, with a search for lower electronic states (3 atoms): 9 s on 8 vCPUs (AMD EPYC).", "RPBE single point of a molecule in our DFT code, with a search for lower electronic states (3 atoms): 5 s on 8 vCPUs (AMD EPYC).", "HSE06-D3(BJ) single point of a molecule in our DFT code, with a search for lower electronic states (3 atoms): 10 s on 8 vCPUs (AMD EPYC).", "HSE06-D3(BJ) single point in our DFT code, with a search for lower electronic states (268 atoms): 65 s on one H200.", "rev-vdW-DF2 single points on 3 structures in our DFT code, with a search for lower electronic states (271 atoms): 1,612 s on 32 vCPUs (Intel Xeon).", "RPBE single points on 3 structures in our DFT code, with a search for lower electronic states (271 atoms): 1,698 s on 16 vCPUs (AMD EPYC).", "HSE06-D3(BJ) single points on 3 structures in our DFT code, with a search for lower electronic states (271 atoms): 10,704 s on 32 vCPUs (Intel Xeon).", "r²SCAN+rVV10 force constants by finite differences in our DFT code, 4 runs (268 to 271 atoms): 1,244 to 5,627 s each on 16 vCPUs (AMD EPYC, Intel Xeon).", "r²SCAN+rVV10 force constants by finite differences in our DFT code (3 atoms): 33 s on 8 vCPUs (AMD EPYC)."]}